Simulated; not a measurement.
{"formula": "SrPd2Ge", "space_group": "R-3m", "property": "electric field gradients and quadrupole couplings", "method": {"name": "r²SCAN", "program": "our DFT code", "known_error": "In our tests on 74 crystals, 83 quadrupole couplings of various elements lay typically 10% from the measured ones, and within 25% four times in five, though small ones can be far off."}, "notes": ["The gradients are for atoms at rest. Vzz is the tensor's principal value of largest size. A coupling is the size of eQVzz/h, for the isotope's tabulated quadrupole moment Q (Stone, IAEA, INDC(NDS)-0833, 2021).", "The gradient at Pd is what is left of large parts that cancel. In our repeats of gradients over 0.3 × 10²¹ V/m² that passed our other checks, our DFT code's and VASP's sizes differed by over a quarter at 3 of 36 sites of Pd and 12 of 55 of Pt."], "caution": "Some of these results are doubtful; see the notes after them.", "structure": {"cell": {"a": 4.374, "c": 15.834}, "sites": [["Sr", "3a", 0, 0, 0], ["Pd", "6c", 0, 0, 0.1981], ["Ge", "3b", 0, 0, 0.5]], "relaxed_in": "r²SCAN", "starting_structure": "a calculated one from the Alexandria database"}, "values": {"sites": {"Sr": {"Vzz_1e21_V_per_m2": -7.66, "asymmetry": 0.0, "isotope": "87Sr", "quadrupole_coupling_size_MHz": 56.5, "highest_NQR_line_MHz": 9.41}, "Pd": {"Vzz_1e21_V_per_m2": 9.68, "asymmetry": 0.0, "isotope": "105Pd", "quadrupole_coupling_size_MHz": 154, "highest_NQR_line_MHz": 46.3}, "Ge": {"Vzz_1e21_V_per_m2": 9.96, "asymmetry": 0.0, "Vzz_axis": "along c", "isotope": "73Ge", "quadrupole_coupling_size_MHz": 47.2, "highest_NQR_line_MHz": 7.87}}}, "ground_state": {"method": "r²SCAN", "program": "our DFT code", "energy_above_hull_meV_per_atom": 45, "magnetic_order": "none"}, "notes_on_the_results": {"notes": ["By Löwdin's projections, Ge's p orbital along the axis of Vzz holds 0.97 electrons, and the two across it 1.03 each on average. These counts move charge from anions to cations, so they compare only between sites with like neighbours, and to about 0.03 electron. In our tests an imbalance of under 0.2 electron followed the gradient poorly.", "At Sr and Pd, a coarser mesh of k-points may change the gradient by up to a quarter, or by 0.04 × 10²¹ V/m² where it is small.", "The remaining notes are on the crystal's structure and ground state.", "Another structure of this formula, one from Alexandria in space group Pnma, lies 40 meV per atom below the crystal."]}, "run_times": {"this_property": ["Our DFT code, r²SCAN single point with electric field gradients, 2 runs (4 atoms): 7 s (5,324 k-points) and 11 s (12,544 k-points) on 16 vCPUs (AMD EPYC).", "Our DFT code, r²SCAN single point (4 atoms, 2,560 k-points): 36 s on 4 vCPUs (Intel Xeon).", "Together these used 7.2 vCPU-minutes."]}}